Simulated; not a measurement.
{"formula": "Ag3Cl8", "space_group": "C2/m", "property": "band gap", "method": {"name": "HSE06, without phonons or spin–orbit coupling", "program": "dft", "known_error": "We have no test on such magnets, and in our tests on 44 magnetic insulators of 3d metals HSE06 missed the measured gap by 0.7 eV on average."}, "notes": ["The least direct gap is taken within one spin.", "HSE06's band edges were sought on its k-mesh, at points where the ground state's bands lie at or near their edges, and where its own levels pointed to a narrower gap. So a place that symmetry doesn't fix is usually taken from those bands, and is only rough.", "Coordinates of k are in the reciprocal axes of the conventional cell.", "The remaining notes are on the crystal's structure and ground state.", "Without a U, r²SCAN+rVV10 can turn an insulating oxide or halide with moments into a metal.", "r²SCAN+rVV10 can give a metal moments that are too large, or that the real one lacks, and can choose the wrong order."], "caution": "The crystal's structure or ground state is in some doubt; see the notes after the results.", "structure": {"cell": {"a": 12.299, "b": 7.302, "c": 6.187, "beta": 103.02}, "sites": [["Ag", "2a", 0, 0, 0], ["Ag", "4f", 0.25, 0.25, 0.5], ["Cl", "4i", 0.1439, 0, 0.6185], ["Cl", "4i", 0.4398, 0, 0.3607], ["Cl", "8j", 0.1334, 0.2429, 0.1274]], "relaxed_in": "r²SCAN+rVV10", "starting_structure": "a calculated one from the Alexandria database"}, "values": {"band_gap_eV": 0.88, "gap_type": "indirect", "valence_top_at": "zone-boundary point k = (1, 0, 0)", "conduction_bottom_at": "near k = (0.44, 0, −0.42)", "least_direct_gap_eV": 0.97, "least_direct_gap_at": "zone-boundary point k = (1, 0, 0)", "sizes_of_the_largest_moments_within_atomic_spheres_μB": {"Ag": 0.38, "Cl": 0.23}}, "ground_state": {"method": "r²SCAN+rVV10", "program": "dft", "energy_above_hull_meV_per_atom": 45, "band_gap_eV": 0.0, "magnetic_order": "ferrimagnetic"}, "notes_on_the_results": {"notes": ["Both edges belong to the minority spin.", "The structure was relaxed as a metal's, since r²SCAN+rVV10 leaves it no gap.", "The remaining notes are on the crystal's structure and ground state.", "The crystal's relaxation began in space group P-1 with 11 atoms in the primitive cell, and ended within 0.03 Å of the higher symmetry of space group C2/m.", "Against the structure on which the magnetic orders were first compared, the lowest one's relaxation strains the crystal by up to 10.1% and shifts atoms by up to 0.50 Å."]}, "run_times": {"this_property": ["HSE06 single point with band energies, 2 runs (11 atoms, 60 k-points, spin-polarised): 67 s (bands at 5 k-points) and 74 s (bands at 9 k-points) on 16 vCPUs (Intel Xeon).", "PBEsol+U single point (11 atoms, 8 k-points, spin-polarised): 8 s on 4 vCPUs (Intel Xeon).", "HSE06 single point (11 atoms, 60 k-points, spin-polarised): 42 s on 16 vCPUs (Intel Xeon).", "Together these used 49 vCPU-minutes."]}}